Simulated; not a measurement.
{"material": "amorphous Y₂O₃", "defect": "Zn in place of Y", "method": "These results are calculated by density functional theory, in the hybrid HSE06 unless a key names another functional. The film is modelled by 6 periodic cells, with no surface, which were chosen from 12 for a low energy and a wide gap. First the learned potential PET-MAD-S 1.6 quenched them from the melt at about 600 K/ps, with springs to keep hot anions from pairing. r²SCAN then aged each by keeping whichever of over 100 local disturbances lowered it, and r²SCAN+rVV10 relaxed it to zero stress. Plain r²SCAN then relaxed its atoms once more. Each site is a random Y atom of a cell. The film only relaxes about the defect, and isn't melted or annealed with it, so an impurity that was there during growth may be bonded otherwise. Our plane-wave PAW DFT code relaxed each charge at fixed volume and spin, first in r²SCAN (500 eV) from distorted starts and from the neighbouring charges' structures, and then in HSE06 (450 eV) from the best of those, at the k-point (¼, ¼, ¼), with Γ too for the band edges. Spin–orbit coupling and zero-point motion are left out. Charged cells have Kumagai and Oba's correction, and vertical levels that of Gake et al., both in our own code, with the film's dielectric constants from perturbation theory in r²SCAN, at Γ in one to three of its cells.", "known_error": "In our tests, mostly on vacancies, H and main-group guests in oxides and nitrides, a site's thermodynamic level in HSE06 moved by 0.05 eV in VASP at the same structures (root mean square), by 0.2 in a cell four times as large, and by 0.2 with 60% more starts, which moved a mean of six sites by 0.1. Most hardly moved, and a few by 1 eV or more. Those starts moved HSE06's vertical levels by 0.4 eV, and formation energies in both HSE06 and r²SCAN by 0.2, apart from two sites in Si₃N₄. Where we compared them, HSE06's gaps of such cells lay from about 1.5 eV under measured ones (SiO₂ and AlN) to about 1 over (Nb₂O₅), so whether a level near an edge is in a real film's gap isn't settled.", "check_against_measurements": "In HSE06, eleven vertical levels in amorphous oxides were 0.9 eV from measured absorption, photoemission and detrapping energies (root mean square), which misses our bar of 0.6, though an absorption also has the attraction that these leave out. The error in a change was 1.2 eV, against 2.1 for predicting none. HSE06's thermodynamic levels in two silicate glasses failed against redox potentials in melts: under 80% of pairs were in order, and changes were worse than predicting none. A melt compensates each charge and these cells don't, and the errors follow the defect's charge, by about 1 eV for each unit.", "definitions": "A level is the Fermi level at which two relaxed charges are equal in energy, whatever barrier lies between them. A vertical level keeps the atoms of its first charge, and has no attraction between electron and hole. Each method's edges are its own highest filled and lowest empty levels of the same cell with nothing added. They can be tail states, and they and the film's own traps can lie on the miscoordinated atoms that a fast quench leaves. U is the level at which a charge gains an electron less that at which it loses one. It is given only at sites where every carrier is on or beside the defect, and the spin on the Zn changes in both steps with no bond between anions made or broken, so its mean needn't be the difference of the mean levels. A carrier counts as spread if under about half of it lies in a sphere of 15 atoms' volume. So small a cell can't hold a shallow, hydrogen-like state. A state with no unpaired electron is spin-restricted. Each method has its own state of each charge, which is the lowest that it found, except that one with a spread carrier has to be 0.7 eV lower to count, and one with a carrier trapped elsewhere 0.5 eV. Charges that weren't tried can be lower, as the film itself can trap further carriers. A bond is any contact within 0.45 Å of the covalent radii's sum that no third atom bridges at over 80°. Formation energies have the Fermi level at the method's own valence edge, and exchange atoms with hcp Zn and hcp Y. They leave out what the glass itself gained, where undoing the defect shows a gain. If the Zn held all the change, its formal valence would be the charge plus 3.", "charges_tried": ["0", "−1"], "sites": 6, "levels": [{"charges": "0/−1", "above_valence_edge_in_hse06_ev": {"mean": 0.87, "standard_deviation": 0.24, "sites": 6}, "below_conduction_edge_in_hse06_ev": {"mean": 4.33, "standard_deviation": 0.22, "sites": 6}, "above_valence_edge_by_site_in_hse06_ev": [1.11, 0.63, 0.95, 0.64, 0.7, 1.15], "above_valence_edge_where_all_carriers_are_on_or_beside_the_defect_in_hse06_ev": {"mean": 0.81, "standard_deviation": 0.21, "sites": 5}, "above_valence_edge_in_r2scan_ev": {"mean": 0.25, "standard_deviation": 0.14, "sites": 6}, "notes_on_hse06": ["At 5 of the 6 sites the spin changes on the atoms beside the Zn, and hardly on the Zn itself.", "At 1 of the 6 sites a carrier lies mainly on the film's atoms beyond the defect's first neighbours at charge 0, in a trap that the film has anyway or that the defect made."]}], "vertical_levels": [{"from_charge": "0", "to_charge": "−1", "above_valence_edge_in_hse06_ev": {"mean": 2.5, "standard_deviation": 0.33, "sites": 5}, "below_conduction_edge_in_hse06_ev": {"mean": 2.72, "standard_deviation": 0.21, "sites": 5}, "above_valence_edge_by_site_in_hse06_ev": [2.84, 2.35, 2.86, 2.27, 2.15, null], "notes_on_hse06": ["At 1 of the 6 sites there is no value, as a carrier lay away from the defect, the orbital nearest the gap wasn't the defect's, the changed state wasn't found on it, or a calculation failed. The mean leaves such sites out."]}, {"from_charge": "−1", "to_charge": "0", "above_valence_edge_in_hse06_ev": {"mean": -0.09, "sites": 1}, "below_conduction_edge_in_hse06_ev": {"mean": 5.5, "sites": 1}, "above_valence_edge_by_site_in_hse06_ev": [-0.09, null, null, null, null, null], "notes_on_hse06": ["At 1 of the 6 sites it lies within the valence band.", "At 5 of the 6 sites there is no value, as a carrier lay away from the defect, the orbital nearest the gap wasn't the defect's, the changed state wasn't found on it, or a calculation failed. The mean leaves such sites out."]}], "states_in_hse06": [{"charge": "0", "sites_by_where_its_carriers_lie": {"on or beside the defect": 5, "some trapped elsewhere in the film": 1}, "sites_where_it_is_the_lowest_of_the_charges_tried_somewhere_in_the_gap": 6, "sites_by_unpaired_electrons": {"1": 6}, "sites_by_element_with_most_spin": {"O": 6}, "the_guests_spin_and_bonds_are_of": "the 5 of these sites with no carrier elsewhere", "spin_on_the_added_Zn_where_the_state_has_unpaired_electrons": {"mean": 0.0, "standard_deviation": 0.01, "sites": 5}, "bonds_of_the_added_Zn": {"O": {"mean_number": 3.8, "mean_length_angstrom": 2.01}}, "formation_energy_in_r2scan_ev": {"mean": 7.01, "standard_deviation": 0.43, "sites": 6}}, {"charge": "−1", "sites_where_it_is_the_lowest_of_the_charges_tried_somewhere_in_the_gap": 6, "sites_by_unpaired_electrons": {"0": 6}, "bonds_of_the_added_Zn": {"O": {"mean_number": 4.0, "mean_length_angstrom": 2.04}}, "formation_energy_in_r2scan_ev": {"mean": 7.26, "standard_deviation": 0.49, "sites": 6}}], "film": {"cells": 6, "atoms_in_a_cell": {"O": 63, "Y": 42}, "atoms_of_all_its_cells_by_number_of_bonds_in_r2scan": {"O": {"3": 35, "4": 296, "5": 45, "6": 2}, "Y": {"5": 39, "6": 160, "7": 53}}, "density_in_r2scan_rvv10_g_per_cm3": 5.09, "static_dielectric_constant_in_r2scan": 17.94, "electronic_dielectric_constant_in_r2scan": 3.91, "gap_in_hse06_ev": 5.2, "gap_in_r2scan_ev": 4.19, "cells_found_to_trap_one_hole_stably_with_nothing_added_in_hse06": "6 of 6", "level_of_that_hole_above_valence_edge_in_hse06_ev": {"mean": 0.88, "standard_deviation": 0.12, "sites": 6}, "cells_found_to_trap_one_electron_stably_with_nothing_added_in_hse06": "6 of 6", "level_of_that_electron_above_valence_edge_in_hse06_ev": {"mean": 4.74, "standard_deviation": 0.13, "sites": 6}}, "run_times": ["a batch of r²SCAN relaxations in our DFT code, 56 runs (105 atoms): 16 to 875 s each on 16 vCPUs (AMD EPYC).", "a batch of r²SCAN single points in our DFT code, 6 runs (105 atoms): 10 to 14 s each on 16 vCPUs (AMD EPYC).", "a batch of HSE06 relaxations in our DFT code, 29 runs (105 atoms): 67 to 3,108 s each on 16 vCPUs (AMD EPYC, Intel Xeon).", "a batch of HSE06 single points in our DFT code, 11 runs (105 atoms): 34 to 448 s each on 16 vCPUs (AMD EPYC)."]}